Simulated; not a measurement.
{"formula": "BaFe4B4", "space_group": "P4_2/n", "property": "altermagnetism and spin splitting", "method": {"name": "r²SCAN", "program": "dft", "known_error": "Its classing of a given order agreed with a second analysis for all 137 antiferromagnets in our tests, so it is as sure as the calculated order and structure."}, "notes": ["The remaining notes are on the crystal's structure and ground state.", "r²SCAN puts the magnetic metals Cr, Fe and Co too low in energy beside many of their compounds, so one that has been made can seem unstable, most of all where that element is among its competing phases.", "r²SCAN can give a metal moments that are too large, or that the real one lacks, and can choose the wrong order."], "structure": {"origin_choice": 2, "cell": {"a": 7.389, "c": 3.86}, "sites": [["Ba", "2a", 0.25, 0.25, 0.25], ["Fe", "8g", 0.121, 0.6342, 0.1326], ["B", "8g", 0.0544, 0.9193, 0.1349]], "relaxed_in": "r²SCAN", "starting_structure": "a guess, made by putting other elements into a known structure and scaling its cell"}, "values": {"is_altermagnet": false, "largest_spin_moment_within_a_sphere_μB": 2.08, "best_other_order_less_best_altermagnet_meV_per_magnetic_atom": -66}, "ground_state": {"method": "r²SCAN", "program": "dft", "energy_above_hull_meV_per_atom": 259, "magnetic_order": "antiferromagnetic"}, "notes_on_the_results": {"notes": ["In the calculated order, spins are opposed in all of the Fe–Fe pairs at 2.56 Å and in half at 2.65 Å. The real crystal's pattern can be another.", "It isn't an altermagnet, since a translation takes one spin's atoms to the other's, which makes the two spins' bands the same at every k-point. Of the orders that were searched, the best altermagnet lies 66 meV per Fe higher. That compares the best order of each sort on the structure and k-points of the search's rougher runs, and so leaves out what each gains by relaxing."]}}